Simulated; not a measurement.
{"formula": "LiTl2VBr6", "space_group": "P-1", "property": "Bader charges", "method": {"name": "r²SCAN+U+rVV10 (U = 1 eV on V), with Bader's analysis of the density", "program": "our DFT code", "known_error": "In our tests on over 100 crystals, our DFT code's and VASP's mean charges of an element differed by 0.01 e in the median, and by about 0.3 e at most, in perchlorates, where our DFT code's match a calculation with all the electrons."}, "notes": ["A Bader charge is not an oxidation state: in a salt it's usually smaller, and in an alloy it also counts how the atoms share the space.", "Our own script averages the atoms' charges, and gives any maximum of the density on a bond between two like atoms of a non-metal or metalloid to those atoms.", "The values leave out spin–orbit coupling.", "The remaining notes are on the crystal's structure and ground state.", "In our tests on five chlorides and bromides, the gap in r²SCAN with a U was up to 1.5 eV too narrow.", "r²SCAN+U+rVV10 can choose the wrong magnetic order, or give one to a crystal that really has none.", "With a U, an order of the d orbitals can distort a crystal far more than it really does."], "structure": {"cell": {"a": 6.413, "b": 7.127, "c": 7.165, "alpha": 60.97, "beta": 82.07, "gamma": 81.57}, "sites": [["Li", "1a", 0, 0, 0], ["Tl", "2i", 0.2746, 0.6754, 0.6585], ["V", "1d", 0.5, 0, 0], ["Br", "2i", 0.2064, 0.1666, 0.1665], ["Br", "2i", 0.2924, 0.1611, 0.667], ["Br", "2i", 0.3003, 0.6671, 0.1539]], "relaxed_in": "r²SCAN+U+rVV10 (U = 1 eV on V)", "starting_structure": "a calculated one, made by putting other elements into a structure from the Materials Project or the Crystallography Open Database and relaxing it with the learned potential PET-OMat"}, "values": {"mean_charges_e": {"Li": 0.9, "Tl": 0.75, "V": 1.62, "Br": -0.67}, "mean_basin_volumes_Å3": {"Li": 3.6, "Tl": 32.0, "V": 10.1, "Br": 34.1}}, "ground_state": {"method": "r²SCAN+U+rVV10", "program": "our DFT code", "energy_above_hull_meV_per_atom": 0, "magnetic_order": "antiferromagnetic"}, "notes_on_the_results": {"notes": ["The remaining notes are on the crystal's structure and ground state.", "The crystal's relaxation began in space group P-3m1 with 10 atoms in the primitive cell, and didn't keep that symmetry."]}, "run_times": {"this_property": ["Our DFT code, r²SCAN+U+rVV10 single point with Bader charges (20 atoms, 75 k-points, spin-polarised): 2.8 min on 16 vCPUs (Intel Xeon)."]}}